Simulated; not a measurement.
{"step": "(CH3)2NNH2* → CH3N(CH2)NH2* + H*", "covered_by": "CH2CHCH2*, 3 in the cell, or 2.9 a nm²", "face": "Ru(0001)", "about": "Part of a network of reactions for the thermal atomic layer deposition of Ru on itself. The slab was cut from the crystal at rev-vdW-DF2's lattice (a = 2.711, c = 4.276 Å), and is 6.4 Å thick, with its lowest 50% of atoms held. In rev-vdW-DF2's tests of this slab with Cl, CO and an adatom, a finer k-mesh than the energies' moved an energy of adsorption by up to 0.01 eV (0.5%), a wider cell (where the site was the same) by 0.01 eV (0.6%), and more held layers by 0.07 eV (3.3%), where the percentages are of those energies' mean size.", "method": "Plane-wave PAW DFT in our DFT code. rev-vdW-DF2 made the structures and vibrations, from starts that learned potentials proposed, and r²SCAN+rVV10, optB88-vdW and RPBE are single points on those structures. optB88-vdW is close kin to rev-vdW-DF2, so their agreement shows little. RPBE has no dispersion, so it binds large fragments too weakly, to the slab and to each other. A star marks what is adsorbed. Energies are electronic, with no zero-point energy unless they say so. PET-MAD ran with D3 dispersion. The slab is Ru64, with its lowest 32 atoms held, in a cell of 1.02 nm² by 25 Å, with a dipole correction. Its k-mesh is 2×2 shifted for structures and 3×3 shifted for energies, which are extrapolated from a Gaussian smearing of 0.2 eV. Each energy had a search for lower electronic states. rev-vdW-DF2's also tested for a magnet, and the other methods have spin only where it found one. In a bond or a structure the slab's atoms are marked (s) and the layer's (l), and z is from the slab's highest atom under the layer alone. Atoms count as bonded within 1.22 times the sum of their covalent radii plus 0.1 Å, and hollows of different stacking aren't told apart. Wavenumbers are with the slab held still, so by the reduced mass the stretch of a bond to one of its atoms is too low, by up to about half where that atom is much the lighter. The layer is held still too, so the stretch of a heavy atom's bond to one of its light atoms can be several times too low. The layer's copies are spectators, and whatever the equation names is added to them. Every structure has that same count, which stay whole on the slab but are arranged anew, and its energy is taken against the layer alone, as its own search arranged it, which needn't be the lowest way. What is added can squeeze the spectators into the rest of a small cell, which can cost more than on a wide face at this coverage. Only a metal atom that is added, bare or in a complex, may bond to spectators, and not if one of its ligands is their like. Any other bond to one counts as another species, and so as another step. Whether such a layer would form, or last at a process's temperature, isn't tested here. Each reactant and product is at its lowest found, in a cell of its own with the whole layer.", "the_layer_alone_in_rev-vdW-DF2": {"copies_by_their_bonds": {"C to 1 Ru (×3)": 2, "C to 1 Ru; C to 2 Ru (×2)": 1}}, "search": "The learned potential PET-MAD began 18 scans and 40 guesses with the bonds half made, tried tops in 112 further arrangements of the spectators, and refined the lowest. DFT tried 3 of its lowest paths, and a lower one may exist. Moves between sites, of the spectators too, are taken to be faster than the step.", "known_errors": ["Against 15 barriers of small molecules on Ru, Rh, Ir and NiAl, derived from measurements (three are those of functionals that match molecular beams, one of them RPBE), the mean absolute error was 0.41 eV (46% of the mean size) in rev-vdW-DF2, 0.50 (55%) in r²SCAN+rVV10, 0.35 (39%) in optB88-vdW and 0.16 (18%) in RPBE. On average rev-vdW-DF2 put the 7 from the gas 0.56 eV (77%) too low, the 5 splittings on the surface 0.29 eV (31%) too low and the 3 recombinations 0.28 eV (22%) too high. In rev-vdW-DF2, 29 differences between them of over 0.2 eV (0.87 on average) were 58% off, and 86% had the right sign. So rev-vdW-DF2 missed our pass mark (0.2 eV and 25%, with differences under 50% off and 85% right in sign). RPBE met it. Trends between faces are barely tested. No measured case had a halogen, a precursor or a large ligand, or was on Mo or a silicide.", "That check is of clean faces. Among spectators only two values were checked, water's binding among O on Ru and CO's barrier to burning among O on Rh (with 0.44 of a layer, against the measured 0.5), and the mean absolute error was 0.18 eV (20% of the mean size) in rev-vdW-DF2, 0.33 (37%) in r²SCAN+rVV10, 0.18 (21%) in optB88-vdW and 0.27 (30%) in RPBE. These are too few for a pass.", "A lower arrangement may exist. A fragment that is no step's reactant has seldom had such a start.", "Of 161 random states and tops on covered faces, a search twice as long from another seed found one lower by over 0.1 eV for 29 (18%), by 1.12 eV at most, and only a higher one for 25. It found one for 1 of the 2 that had none.", "In 14 random cases with no spin in the narrower cells, VASP's r²SCAN+rVV10 gave the saddles' heights over their two ends within 0.008 eV of this program's on average (1.0% of their mean size), and 0.04 eV at worst."], "outcome": "The top is a saddle that was converged on DFT's forces, with a negative curvature along its mode. DFT relaxations from its two sides gave the structures before and after it. Those could stop at 0.05 eV/Å, so either may be a shelf and no true minimum.", "top_above_the_reactants_eV": {"covered": {"rev-vdW-DF2": 0.58, "r²SCAN+rVV10": 0.48, "optB88-vdW": 0.82, "RPBE": 0.96, "range": "0.48 eV, 68% of their mean size (0.34 eV without RPBE)"}, "clean": {"rev-vdW-DF2": 0.55, "r²SCAN+rVV10": 0.54, "optB88-vdW": 0.66, "RPBE": 0.7}}, "top_above_the_free_molecule_eV": {"covered": {"rev-vdW-DF2": -0.51, "r²SCAN+rVV10": -0.84, "optB88-vdW": -0.32, "RPBE": 1.53, "range": "2.37 eV, 296% of their mean size (0.52 eV without RPBE)", "signs": "differ, but only by RPBE's"}, "clean": {"rev-vdW-DF2": -1.26, "r²SCAN+rVV10": -1.52, "optB88-vdW": -1.15, "RPBE": 0.21}}, "rise_of_the_top_from_the_clean_face_eV": {"rev-vdW-DF2": 0.75, "r²SCAN+rVV10": 0.69, "optB88-vdW": 0.82, "RPBE": 1.32, "range": "0.63 eV, 70% of their mean size (0.13 eV without RPBE)", "signs": "agree"}, "rates": {"about": "By transition-state theory, at kT/h over the highest in free energy of the top and the two sides, with no tunnelling, diffusion or count of equivalent paths. Where two fragments meet, a constant is per site, and is to be multiplied by both coverages. The adsorbate's atoms vibrate harmonically on a rigid slab, with imaginary modes and those under 50 cm⁻¹ raised to that, which understates the entropy of what is loosely bound. They leave out the layer's own vibrations and the entropy of its arrangements. The products apart have no energy here, so no rise to them is counted.", "°C": [200, 300, 400], "forward": {"rev-vdW-DF2_zero_point_change_to_the_top_eV": -0.14, "rev-vdW-DF2_prefactor_over_the_top_at_300_°C_per_s": "2.3e+12", "log10_rate_constant_per_s": {"rev-vdW-DF2": [7.6, 8.5, 9.1], "r²SCAN+rVV10": [8.7, 9.4, 9.9], "optB88-vdW": [5.0, 6.4, 7.3], "RPBE": [3.6, 5.2, 6.3], "range": [5.1, 4.2, 3.6], "range_without_RPBE": [3.7, 3.0, 2.6]}}, "from_the_gas": {"about": "Of an ideal gas that is trapped at every collision, and then either leaves or takes this step, on 15 sites a nm². It assumes a free way to where the path begins, which may be a ready hole in the layer, so the real chance may be orders of magnitude lower.", "collisions_per_site_and_s_at_10_Pa": [10000.0, 9500.0, 8700.0], "log10_chance_per_collision_if_the_way_in_is_free": {"rev-vdW-DF2": [-0.2, -0.7, -1.3], "r²SCAN+rVV10": [0.0, 0.0, 0.0], "optB88-vdW": [-1.7, -2.3, -2.7], "RPBE": [-21.4, -18.6, -16.6], "range": [21.4, 18.6, 16.6], "range_without_RPBE": [1.7, 2.3, 2.7]}}}, "in_rev-vdW-DF2": {"apart": {"(CH3)2NNH2*": "N to 1 Ru (×2)", "H*": "H to 3 Ru"}, "along_the_path": {"before": {"eV_against_the_top_on_the_structures_mesh": -0.43, "parting_C1–H4_Å": 1.11, "bonded": "N to 1 Ru (×2)"}, "top": {"eV_against_the_top_on_the_structures_mesh": 0.0, "parting_C1–H4_Å": 1.43, "bonded": "C to 1 Ru; H to 1 Ru; N to 1 Ru (×2)"}, "after": {"eV_against_the_top_on_the_structures_mesh": -1.0, "parting_C1–H4_Å": 2.6, "bonded": "C to 1 Ru; H to 3 Ru; N to 1 Ru (×2)"}}, "at_the_top": {"bonds_to_the_slab_Å": {"C1–Ru(s)": [2.28], "H4–Ru(s)": [1.69], "N5–Ru(s)": [2.32], "N10–Ru(s)": [2.19]}, "own_bonds_Å": {"C1–N5": 1.47, "N5–C6": 1.48, "N5–N10": 1.45}, "bader_charge_e": -0.02, "bader_charges_e": {"C1": 0.15, "N5": -0.64, "C6": 0.29, "N10": -0.67}, "work_function_eV": {"the_layer_alone": 3.92, "with_it": 3.0}, "wavenumbers_cm-1": "946i 122 161 173 216 251 303 332 416 450 492 559 603 764 806 944 1015 1033 1097 1124 1180 1200 1277 1380 1397 1422 1432 1538 1870 2786 2889 3003 3039 3048 3170 3347", "to_the_nearest_spectators_Å": ["H12–H(l) 2.09", "H11–H(l) 2.13", "H12–C(l) 2.40"], "structure_Å": "C1 0.00 0.00 2.18; H2 0.57 0.25 3.12; H3 -0.97 0.49 2.26; H4 1.12 0.53 1.47; N5 -0.20 -1.46 2.13; C6 -0.92 -1.96 3.32; H7 -1.93 -1.52 3.32; H8 -1.02 -3.05 3.26; H9 -0.39 -1.67 4.25; N10 1.13 -2.03 2.05; H11 1.73 -1.62 2.79; H12 1.06 -3.04 2.22; Ru(s) 0.33 0.47 -0.02; Ru(s) -0.98 -1.85 -0.02; Ru(s) 1.69 -1.90 -0.06; H(l) -0.23 -4.67 2.03; H(l) 3.34 -0.24 2.49; C(l) 3.13 -4.26 2.16"}}, "notes": ["In RPBE the reactant lies above the free molecule at this structure, so barriers and rates from that state mean little there."], "doubts": ["The barrier to getting through the layer from the gas has no estimate here, and may be what limits this step."], "run_times": ["a search for a fragment's layers with the learned potential PET-MAD (136 atoms): 3,846 s on 16 vCPUs (AMD EPYC).", "anneals by molecular dynamics, and relaxations with a learned potential, and not DFT (88 atoms): 125 s on one shared H100.", "relaxations with a learned potential, and not DFT (88 atoms): 2 s on one shared H100.", "rev-vdW-DF2 relaxation of a slab in our DFT code, 4 runs (88 atoms): 64 to 194 s each on 16 vCPUs (AMD EPYC).", "rev-vdW-DF2 single point on a slab in our DFT code, with a search for lower electronic states, 3 runs (88 to 100 atoms): 24 to 321 s each on 16 vCPUs (AMD EPYC).", "a search for a fragment's poses with the learned potential PET-MAD (76 atoms): 376 s on 16 vCPUs (AMD EPYC).", "a search for a step's saddles with the learned potential PET-MAD, 2 runs (76 to 100 atoms): 800 to 1,456 s each on 16 vCPUs (AMD EPYC).", "a search for a fragment's poses among spectators with the learned potential PET-MAD (100 atoms): 390 s on 16 vCPUs (Intel Xeon).", "rev-vdW-DF2 search for a saddle and its ends in our DFT code, with the learned potential PET-MAD choosing the steps (100 atoms): 724 s on 16 vCPUs (AMD EPYC).", "r²SCAN+rVV10 single point on a slab in our DFT code, with a search for lower electronic states, 2 runs (88 to 100 atoms): 158 to 270 s each on 16 vCPUs (AMD EPYC, Intel Xeon).", "optB88-vdW single point on a slab in our DFT code, with a search for lower electronic states, 2 runs (88 to 100 atoms): 54 to 158 s each on 16 vCPUs (AMD EPYC, Intel Xeon).", "RPBE single point on a slab in our DFT code, with a search for lower electronic states, 2 runs (88 to 100 atoms): 42 to 152 s each on 16 vCPUs (AMD EPYC, Intel Xeon).", "rev-vdW-DF2 force constants of an adsorbate by finite differences in our DFT code, 2 runs (100 atoms): 516 to 1,130 s each on 16 vCPUs (AMD EPYC, Intel Xeon)."]}